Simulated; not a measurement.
{"formula": "Bi14Mo5O36", "space_group": "C2", "property": "second-order optical susceptibility", "method": {"name": "r²SCAN perturbation theory to third order, for the electrons at low frequency with the ions held", "program": "The DFT code, with our own scripts for the figures over directions", "known_error": "In our tests on 17 crystals with gaps over 1.5 eV in r²SCAN, a main entry was typically 15% from the one measured with infrared light and at worst 3 times it, in NaNO₂, and small entries were far rougher."}, "notes": ["The response has local fields but no excitons, and keeps r²SCAN's own gap, which is about 2.9 eV on its k-mesh, though a mesh can miss the band edges.", "d is half of χ⁽²⁾, in Voigt's notation with x along a, y along b and z normal to both. Symmetry, and Kleinman's at low frequency, gives the entries that aren't listed, and all change sign in the inverted crystal.", "A powder's d is Kurtz and Perry's root mean square over orientations, which ignores phase matching. The largest d is a size, without its sign.", "Miller's ratio is the powder's d over the cube of the mean linear susceptibility.", "Where a cation has a lone pair, as Pb, Bi and Sn can, r²SCAN can greatly overstate the polar distortion, as it did in PbTiO₃ and Sn₂P₂S₆.", "The tests that give the known error had no compound of Bi.", "The values leave out spin–orbit coupling."], "values": {"powder_d_pm_per_V": 1.21, "largest_d_with_pump_and_harmonic_polarised_alike_pm_per_V": 2.14, "light_polarised_for_that_d": "at θ = 43° from z and φ = 110° from x", "d_pm_per_V": {"d23": -1.46, "d22": -0.98, "d14": 0.62, "d16": 0.23}, "refractive_indices_for_light_polarised": {"at θ = 44° from z and φ = 180° from x": 2.307, "along b": 2.308, "at θ = 46° from z and φ = 0° from x": 2.32}, "miller_ratio_pm_per_V": 0.015}, "structure": {"cell": {"a": 34.482, "b": 5.665, "c": 8.664, "beta": 99.48}, "sites": [["Bi", "4c", 0.0263, 0, 0.327], ["Bi", "4c", 0.0518, 0.5, 0.6067], ["Bi", "4c", 0.1049, 0.4772, 0.2676], ["Bi", "4c", 0.1301, 0.9735, 0.557], ["Bi", "4c", 0.1805, 0.0077, 0.2252], ["Bi", "4c", 0.2101, 0.5616, 0.5322], ["Bi", "4c", 0.2414, 0.0032, 0.8111], ["Mo", "2a", 0, 0.4906, 0], ["Mo", "4c", 0.0813, 0.9862, 0.94], ["Mo", "4c", 0.1611, 0.5157, 0.9007], ["O", "2b", 0, 0.2136, 0.5], ["O", "2b", 0, 0.7106, 0.5], ["O", "4c", 0.0137, 0.3199, 0.8451], ["O", "4c", 0.0393, 0.6707, 0.0896], ["O", "4c", 0.0451, 0.8552, 0.7942], ["O", "4c", 0.0683, 0.1389, 0.1049], ["O", "4c", 0.0733, 0.2666, 0.4287], ["O", "4c", 0.0764, 0.7555, 0.4466], ["O", "4c", 0.1052, 0.1895, 0.8351], ["O", "4c", 0.1181, 0.7768, 0.0165], ["O", "4c", 0.1282, 0.6139, 0.7291], ["O", "4c", 0.1497, 0.2128, 0.3777], ["O", "4c", 0.1525, 0.7272, 0.3924], ["O", "4c", 0.1559, 0.3711, 0.0839], ["O", "4c", 0.1918, 0.3157, 0.819], ["O", "4c", 0.195, 0.7467, 0.9577], ["O", "4c", 0.198, 0.9095, 0.6251], ["O", "4c", 0.2317, 0.7313, 0.3422], ["O", "4c", 0.2329, 0.2142, 0.3064]], "relaxed_in": "r²SCAN", "starting_structure": "a calculated one from the Materials Project"}, "ground_state": {"method": "r²SCAN", "program": "dft", "energy_above_hull_meV_per_atom": 1, "magnetic_order": "none"}, "notes_on_the_results": {"notes": ["The remaining notes are on the crystal's structure and ground state.", "Without spin–orbit coupling, a wide gap in r²SCAN of an oxide of Bi is typically within about 10% of the measured edge of absorption."]}, "run_times": {"this_property": ["r²SCAN DFPT Raman tensors and χ⁽²⁾ with their ground state (55 atoms, 15 k-points, further k-points of its own for the field's response): 20 min on 16 vCPUs (AMD EPYC)."]}}